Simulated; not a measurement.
{"formula": "Sc2Mg2Ni", "space_group": "I4/mmm", "property": "electric field gradients and quadrupole couplings", "method": {"name": "r²SCAN", "program": "our DFT code", "known_error": "In our tests on 74 crystals, 83 quadrupole couplings of various elements lay typically 10% from the measured ones, and within 25% four times in five, though small ones can be far off."}, "notes": ["The gradients are for atoms at rest. Vzz is the tensor's principal value of largest size. A coupling is the size of eQVzz/h, for the isotope's tabulated quadrupole moment Q (Stone, IAEA, INDC(NDS)-0833, 2021).", "The gradient at Ni is less sure than the known error says. In our repeats of gradients over 0.3 × 10²¹ V/m² that passed our other checks, our DFT code's and VASP's sizes differed by over a quarter at 17 of 48 sites of Ni and 12 of 44 of Ir, against 4% of all others."], "caution": "Some of these results are doubtful; see the notes after them.", "values": {"sites": {"Sc": {"Vzz_1e21_V_per_m2": 0.89, "asymmetry": 0.0, "Vzz_axis": "along c (towards a neighbouring Sc)", "isotope": "45Sc", "quadrupole_coupling_size_MHz": 4.74, "highest_NQR_line_MHz": 1.02}, "Mg": {"Vzz_1e21_V_per_m2": 0.01}, "Ni": {"Vzz_1e21_V_per_m2": 0.55, "asymmetry": 0.0, "isotope": "61Ni", "quadrupole_coupling_size_MHz": 2.15, "highest_NQR_line_MHz": 1.07}}}, "structure": {"cell": {"a": 3.207, "c": 19.535}, "sites": [["Sc", "4e", 0, 0, 0.4232], ["Mg", "4e", 0, 0, 0.1957], ["Ni", "2a", 0, 0, 0]], "relaxed_in": "r²SCAN", "starting_structure": "a calculated one from the Alexandria database"}, "ground_state": {"method": "r²SCAN", "program": "our DFT code", "energy_above_hull_meV_per_atom": 0, "magnetic_order": "none"}, "notes_on_the_results": {"notes": ["At Mg and Ni, a coarser mesh of k-points may change the gradient by up to a quarter, or by 0.04 × 10²¹ V/m² where it is small.", "At Mg the asymmetry comes out as 0.00, and 25Mg's coupling and highest NQR line as 0.026 and 0.008 MHz. Only Vzz is given as a value, and it shows only that the gradient is near zero, since in a metal so small a one may be mostly the k-mesh's noise."]}, "run_times": {"this_property": ["Our DFT code, r²SCAN single point with electric field gradients, 2 runs (5 atoms): 23 s (2,048 k-points) and 33 s (3,888 k-points) on 4 vCPUs (AMD EPYC)."]}}